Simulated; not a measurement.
{"material": "amorphous In₆₆Ga₂₃Sn₁₁ oxide", "family": "amorphous oxide semiconductors", "design": {"base": "In", "second": "Sn", "second_percent": 11, "third": "Ga", "third_percent": 23, "fourth": null, "fourth_percent": 0}, "nominal_atomic_percent": {"Ga": 9.0, "In": 25.83, "O": 60.86, "Sn": 4.31}, "method": "The learned potential PET-MAD-S 1.6 cooled 6 melts of about 98 atoms (starting temperature 3400 to 3800 K) at 76 to 250 K/ps, with its pressure corrected to DFT's, to 45% of their starting temperature, and then to 300 K in a few ps. r²SCAN+rVV10 then relaxed each glass's atoms and volume at 0 K. Springs kept the hot anions from pairing. So fast a quench leaves more disorder than a real glass has, and the composition may really crystallise or unmix. VASP then calculated the cells in r²SCAN+rVV10 at one k-point, without spin. A cell counts as relaxed if no force is over 0.15 eV/Å. A learned potential proposes how the ions follow a strain or a field, and directions in which it slides are pinned. That can leave one cell's modulus a fifth too high. The moduli are Voigt's averages, an upper bound. Neighbours are counted within 1.32 times the cation's usual distance to its three nearest anions, and their means are over the cations. The mean bond length averages each kind of bond's median. The formation energy is from the elements' crystals and molecules, whose runs had their own cutoff and k-meshes, with no correction. The electrons' responses are plain r²SCAN's. ε∞ is from our DFT code, by perturbation theory on a 3×3×3 mesh, with the cells as VASP had relaxed them. The ions' part of κ is VASP's, with Born charges from a finite field at one k-point. The spectrum is VASP's, of independent electrons on a 3×3×3 mesh, with the empty bands raised by HSE06's shift. Tauc's line is fitted where α is 30,000 to 200,000 per cm, and no gap is given where it ends well below the cells' lowest transitions. The index is at 633 nm, from our DFT code's ε∞, with that spectrum's dispersion.", "check_against_measurements": {"summary": "Against measurements on dense films and bulk glasses of oxides and oxynitrides, this method's mean error, and its root-mean-square error in a change, were: density 1% low and 5% (45 cases); Young's modulus 18% low and 21% (29 cases); index 1% high and 3% (34 cases); dielectric constant κ 3% low and 37% (76 cases); Tauc gap 13% low and 23% (31 cases, and 1 with no value). Over amorphous materials of all sorts, they were 1% high and 2% for 50 bond lengths, and 1% high and 13% for 53 coordination numbers. No formation energy or thermal conductivity was compared. Those cases had ε∞ from VASP's finite field at one k-point, so the index and κ with our DFT code's ε∞ haven't been compared with measurements.", "properties": {"density": {"bar": "met", "least_change_taken_as_resolved": "12%"}, "Young's modulus": {"bar": "missed, with an error in a change of 21% (23% among films), against a bar of 11% and 64% for predicting no change", "least_change_taken_as_resolved": "26%"}, "refractive index": {"bar": "missed, with an error in a change of 4.1% among films, against a bar of 3.5% and 19% for predicting no change", "least_change_taken_as_resolved": "7%"}, "dielectric constant κ": {"bar": "missed, with an error in a change of 37% (45% among films), against a bar of 15% and 90% for predicting no change", "least_change_taken_as_resolved": "57%"}, "mean bond length": {"bar": "missed, with an error in a change of 2.7% among films, against a bar of 2% and 22% for predicting no change", "least_change_taken_as_resolved": "4%"}, "mean coordination number": {"bar": "missed, with an error in a change of 13% (15% among films), against a bar of 10% and 69% for predicting no change", "least_change_taken_as_resolved": "17%"}}}, "density_g_per_cm3": {"mean": 6.57, "standard_error": 0.037, "cells": 6}, "youngs_modulus_gpa": {"mean": 114.557, "standard_error": 3.597, "cells": 6}, "refractive_index": {"mean": 2.142, "standard_error": 0.011, "cells": 4}, "static_dielectric_constant": {"mean": 15.704, "standard_error": 0.568, "cells": 4}, "mean_coordination": {"mean": 5.428, "standard_error": 0.043, "cells": 6}, "mean_bond_length_angstrom": {"mean": 2.097, "standard_error": 0.004, "cells": 6}, "formation_energy_ev_per_atom": {"mean": -1.835, "standard_error": 0.007, "cells": 6}, "reuss_lower_bound_on_youngs_modulus_gpa": 104.771, "neighbours": {"Ga": {"O": {"number": 4.528, "median_distance_angstrom": 1.901}}, "In": {"O": {"number": 5.695, "median_distance_angstrom": 2.159}}, "O": {"Ga": {"number": 0.674, "median_distance_angstrom": 1.901}, "In": {"number": 2.416, "median_distance_angstrom": 2.159}, "Sn": {"number": 0.402, "median_distance_angstrom": 2.054}}, "Sn": {"O": {"number": 5.72, "median_distance_angstrom": 2.054}}}, "notes_on_the_results": {"remarks": ["3 of the 6 melts showed Bragg peaks at first, and ended amorphous only when cooled again, faster.", "HSE06's highest filled and lowest empty levels at Γ, which may be a defect's, lie 2.27, 2.54, 2.05, 2.40 eV apart in the cells. It puts the six levels on each side of the gap 1.09 eV further apart, on average, than r²SCAN does.", "No Tauc gap is given, since the fitted line ends below the cells' lowest transitions.", "The cells' own indices are 2.147, 2.136, 2.168, 2.116, and those cells' mean density is 6.548 g/cm³."]}, "run_times": ["r²SCAN response to a field in our DFT code, 4 runs (97 to 100 atoms): 27 to 35 s each on one H100."]}